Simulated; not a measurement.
{"formula": "ZnNpO4", "space_group": "Cmmm", "property": "band gap", "method": {"name": "HSE06, without phonons or spin–orbit coupling", "program": "dft", "known_error": "We have no test on such magnets, and in our tests on four magnetic dioxides of actinides HSE06 missed the measured gap by 0.3 eV on average."}, "notes": ["Whether the gap is direct is judged in the zone of the magnetic cell, which is twice as large as the crystal's primitive cell and folds its bands.", "Spin–orbit coupling, which is left out, splits a partly filled f shell, and may change this gap markedly.", "The remaining notes are on the crystal's structure and ground state.", "A partly filled 5f shell has several states in r²SCAN, and a calculation can end in one that is up to 0.1 eV per atom above the lowest, with another gap and another ranking of the magnetic orders.", "The ground state's moments on neptunium are the spins alone, without the orbital moments that spin–orbit coupling brings. The real moments on neptunium, and their order, may be quite different, or they may vanish.", "r²SCAN puts the filled 5f levels of neptunium too high and the empty ones too low, so the real gap may be much wider than r²SCAN's, as it was by 1.5 to 2 eV in our tests of three dioxides.", "r²SCAN can choose the wrong magnetic order, or give one to a crystal that really has none."], "values": {"band_gap_eV": 3.11, "gap_type": "indirect", "least_direct_gap_eV": 3.26, "band_gap_with_spin_orbit_eV": null}, "structure": {"cell": {"a": 6.527, "b": 6.5, "c": 3.482}, "sites": [["Zn", "2a", 0, 0, 0], ["Np", "2c", 0.5, 0, 0.5], ["O", "4h", 0.2072, 0, 0.5], ["O", "4i", 0, 0.3026, 0]], "relaxed_in": "r²SCAN", "starting_structure": "a calculated one, made by putting other elements into a structure from the Materials Project or the Crystallography Open Database and relaxing it with the learned potential PET-OMat"}, "ground_state": {"method": "r²SCAN", "program": "dft", "energy_above_hull_meV_per_atom": 0, "band_gap_eV": 1.32, "band_gap_with_spin_orbit_eV": 1.11, "magnetic_order": "antiferromagnetic"}, "notes_on_the_results": {"notes": ["HSE06 with spin–orbit coupling isn't set up here for magnets. The change that the coupling makes in r²SCAN would leave a gap of 2.90 eV, but what it does to this partly filled shell there needn't hold in HSE06."]}, "run_times": {"this_property": ["HSE06 single point with band energies, 2 runs (12 atoms, 50 k-points, bands at 5 k-points, spin-polarised): 2.6 to 2.7 min each on 16 vCPUs (Intel Xeon).", "PBEsol+U single point, 2 runs (12 atoms, 30 k-points, spin-polarised): 9 to 10 s each on 4 vCPUs (AMD EPYC).", "PBEsol+U search for the lowest filling of the orbitals (12 atoms, 30 k-points, spin-polarised, light settings): 6 s on 4 vCPUs (AMD EPYC).", "Together these used 86 vCPU-minutes."]}}